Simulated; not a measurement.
{"formula": "Ca3Mg4In4", "space_group": "Immm", "property": "orbital make-up of the electronic states", "method": {"name": "r²SCAN, with Löwdin's projections of the states", "program": "our DFT code", "known_error": "In our tests on 61 crystals, our DFT code and VASP agreed within 0.05 eV on a centre and 1 point on a share nine times in ten, but another choice of orbitals often changes a share by 10 to 60% of itself, and typically moves a centre by 0.1 eV, or by 0.3 for an early metal's d and 0.7 for a metal's p."}, "notes": ["Our DFT code projects the states on free atoms' orbitals, made orthogonal by Löwdin's method, and our own script averages over energy, so counts and shares are approximate.", "A shell's centre is the mean energy of the middle 80% of its filled states, over all its element's atoms, and its marks are the means around their 10% and 90% points. Its count includes its share of the bonds, so a formally empty shell has one too.", "Energies are from the Fermi level, and states are counted down to −17 eV. A shell may have gaps between its marks, so its centre is a mean and needn't be a level. Weight in a distant band can pull a mark far out, and the centre too.", "Densities of states are of both spins, and are converged to about 5%, except beside narrow peaks and in dips. Those at the Fermi level are averaged over about 0.1 eV, so beside a steep edge they take in its tail.", "The rest of the states lies in shells that aren't named, such as most elements' outer s, or in no orbital, as between the atoms. Most metals' empty p shells aren't projected on, so their neighbours' counts and shares take in part of that weight.", "The empty d shell of Ca is projected on for the shares, and not for the counts.", "The d shell of Ca is wide enough to take in part of the neighbours' states, so its weight at the Fermi level can be too high.", "These states are calculated without spin–orbit coupling, which would split In 5p."], "structure": {"cell": {"a": 4.682, "b": 8.065, "c": 15.754}, "sites": [["Ca", "2a", 0, 0, 0], ["Ca", "4j", 0.5, 0, 0.3778], ["Mg", "8l", 0, 0.3081, 0.3262], ["In", "4h", 0, 0.1852, 0.5], ["In", "4i", 0, 0, 0.222]], "relaxed_in": "r²SCAN", "starting_structure": "a calculated one from the Alexandria database"}, "values": {"filled_shells": {"In 5s": {"electrons_per_atom": 1.6, "centre_eV": -5.47, "lower_mark_eV": -6.9, "upper_mark_eV": -2.2}, "In 5p": {"electrons_per_atom": 3.4, "centre_eV": -1.58, "lower_mark_eV": -3.9, "upper_mark_eV": -0.3}}, "states_at_the_fermi_level_per_eV_per_atom": 0.49, "mean_states_per_eV_per_atom_in_ranges_from_the_fermi_level": {"−1.5 to 0 eV": 0.56, "−0.3 to 0 eV": 0.58, "0 to 0.3 eV": 0.46, "0 to 1.5 eV": 0.35}, "shares_at_the_fermi_level_percent": {"In 5p": 63, "Ca 3d": 26, "In 5s": 1, "the rest": 9}, "states_at_the_fermi_level_per_eV_per_atom_of_its_element": {"Ca 3d": 0.47, "In 5s": 0.02, "In 5p": 0.85}}, "ground_state": {"method": "r²SCAN", "program": "our DFT code", "energy_above_hull_meV_per_atom": 19, "magnetic_order": "none"}, "notes_on_the_results": {"notes": ["Within 1.5 eV of the Fermi level the density of states, per eV and atom and averaged over about 0.1 eV, is highest (0.67) at −0.80 eV. It stays above half of that from −2.18 to +0.42 eV, which reaches beyond those 1.5 eV. Within 1.5 eV of the Fermi level it is lowest (0.21) at +0.90 eV."]}, "run_times": {"this_property": ["Our DFT code, r²SCAN single point with density of states, 2 runs (11 atoms, 8×8×8 k-mesh, 15×15×15 k-mesh for the density of states): 50 to 56 s each on 16 vCPUs (AMD EPYC).", "Of these, the runs added for the analysis of the shells (methods run: r²SCAN) used 13 vCPU-minutes.", "Of these, the runs added for the analysis of the Fermi level (methods run: r²SCAN) used 15 vCPU-minutes.", "A calculation may also rest on runs that weren't added for it."]}}